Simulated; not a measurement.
{"formula": "Na3TiCl7", "space_group": "Cm", "property": "band gap", "method": {"name": "HSE06, without phonons or spin–orbit coupling, but for the values that name the coupling", "program": "dft", "known_error": "We have no test on such crystals, and in our tests on other compounds of early transition metals HSE06 was usually wider than the measured gap, mostly an edge of absorption, by 0.4 to 1.0 eV."}, "caution": "The crystal's structure or ground state is in some doubt; see the notes after the results.", "values": {"band_gap_eV": 2.65, "gap_type": "direct", "valence_top_at": "Γ", "conduction_bottom_at": "Γ", "least_direct_gap_eV": 2.65, "band_gap_with_spin_orbit_eV": 2.64}, "structure": {"cell": {"a": 9.015, "b": 9.427, "c": 6.412, "beta": 106.78}, "sites": [["Na", "2a", 0, 0, 0], ["Na", "4b", -0.0196, 0.2733, 0.5276], ["Ti", "2a", 0.4891, 0, 0.0336], ["Cl", "2a", -0.0138, 0, 0.5722], ["Cl", "2a", 0.329, 0, 0.2739], ["Cl", "2a", 0.6429, 0, 0.7936], ["Cl", "4b", 0.1465, 0.3225, 0.2425], ["Cl", "4b", 0.3312, 0.1785, 0.8339]], "relaxed_in": "r²SCAN+rVV10", "starting_structure": "a calculated one from the Alexandria database"}, "ground_state": {"method": "r²SCAN+rVV10", "program": "dft", "energy_above_hull_meV_per_atom": 72, "band_gap_eV": 1.65, "magnetic_order": "none"}, "notes_on_the_results": {"notes": ["The gap with spin–orbit coupling is HSE06's, less the 0.01 eV that the coupling takes from the gap in r²SCAN on this structure.", "The remaining notes are on the crystal's structure and ground state.", "The crystal's relaxation moved far from the starting structure."]}, "run_times": {"this_property": ["HSE06 single point with band energies (11 atoms, 48 k-points, bands at 4 k-points): 18 s on 16 vCPUs (Intel Xeon).", "r²SCAN single point, 2 runs (11 atoms): 13 s (40 k-points) and 41 s (160 k-points) on 4 vCPUs (Intel Xeon).", "r²SCAN single point with band energies (11 atoms, 40 k-points, bands at 106 k-points): 11 s on 16 vCPUs (Intel Xeon).", "r²SCAN single point with band energies (11 atoms, 40 k-points, bands at 5 k-points): 23 s on 4 vCPUs (Intel Xeon).", "r²SCAN+SOC single point with band energies (11 atoms, 40 k-points, with a search for the band edges over many further k-points): 24 s on 16 vCPUs (AMD EPYC).", "Together these used 19 vCPU-minutes.", "Of these, the runs added for a study of the band edges with spin–orbit coupling (methods run: r²SCAN, r²SCAN+SOC) used 14 vCPU-minutes.", "A calculation may also rest on runs that weren't added for it."]}}